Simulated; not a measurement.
{"formula": "SrCaZn", "space_group": "I4mm", "property": "electric field gradients and quadrupole couplings", "method": {"name": "r²SCAN", "program": "dft", "known_error": "In our tests on 74 crystals, 83 quadrupole couplings of various elements lay typically 10% from the measured ones, and within 25% four times in five, though small ones can be far off."}, "notes": ["The gradients are for atoms at rest. Vzz is the tensor's principal value of largest size. A coupling is the size of eQVzz/h, for the isotope's tabulated quadrupole moment Q (Stone, IAEA, INDC(NDS)-0833, 2021)."], "caution": "Some of these results are doubtful; see the notes after them.", "values": {"sites": {"Sr": {"Vzz_1e21_V_per_m2": -1.62, "asymmetry": 0.0, "isotope": "87Sr", "quadrupole_coupling_size_MHz": 11.9, "highest_NQR_line_MHz": 1.99}, "Ca": {"Vzz_1e21_V_per_m2": 1.08, "asymmetry": 0.0, "isotope": "43Ca", "quadrupole_coupling_size_MHz": 1.06, "highest_NQR_line_MHz": 0.228}, "Zn": {"Vzz_1e21_V_per_m2": -0.05, "asymmetry": 0.0, "Vzz_axis": "along c", "isotope": "67Zn", "quadrupole_coupling_size_MHz": 0.139, "highest_NQR_line_MHz": 0.042}}}, "structure": {"cell": {"a": 3.833, "c": 13.734}, "sites": [["Sr", "2a", 0, 0, 0], ["Ca", "2a", 0, 0, 0.2644], ["Zn", "2a", 0, 0, 0.6441]], "relaxed_in": "r²SCAN", "starting_structure": "a calculated one from the Open Quantum Materials Database"}, "ground_state": {"method": "r²SCAN", "program": "dft", "energy_above_hull_meV_per_atom": 28, "magnetic_order": "none"}, "notes_on_the_results": {"notes": ["At Zn, a coarser mesh of k-points changes the gradient by 69%.", "At Sr and Ca, a coarser mesh of k-points may change the gradient by up to a quarter, or by 0.04 × 10²¹ V/m² where it is small."]}, "run_times": {"this_property": ["r²SCAN single point with electric field gradients (3 atoms, 10,800 k-points): 17 s on 16 vCPUs (AMD EPYC).", "r²SCAN single point with electric field gradients (3 atoms, 3,888 k-points): 30 s on 4 vCPUs (AMD EPYC).", "Together these used 6.5 vCPU-minutes."]}}